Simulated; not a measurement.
{"formula": "Pa2BeB10", "space_group": "Pbam", "property": "relaxed structure and formation energy", "method": {"name": "r²SCAN", "program": "dft", "known_error": "On compounds of Pa to Cm in our tests, with or without rVV10, it missed over 50 measured formation enthalpies by 0.07 to 0.08 eV per atom and 147 volumes by 2.2% on average. Its competing phases and elements may have used any of our builds. Put on one zero, their energies agreed within 0.13 meV per atom in nine of ten, but about one magnetic run in fifty ended in another state."}, "notes": ["A learned potential took the relaxation's first steps, and DFT finished it. No distortion of lower symmetry was looked for, except any that an order of spins or orbitals brings, so the crystal may be unstable against one.", "The values with spin–orbit coupling rest on a further run, with no atom moved. All the others leave it out. With Pa to Cm we haven't tested the coupling's effect on the formation energy against measurement, and it can differ much between functionals and between programs.", "The hull is built from a list of measured and predicted phases of these elements, in the same method. Most of those were relaxed by a learned potential and then loosely by DFT, which in a few left the potential's cell as it was.", "In our tests the cohesive energies of Th to Cm missed by up to 1 eV per atom.", "The states at the Fermi level are averaged over about 0.1 eV.", "A label such as B1 counts that element's sites, in the structure's order.", "Our list of phases has no other structure of this formula, so none was compared.", "Few compounds of Pa have been made, so a missing competing phase is likelier than usual.", "Protactinium has no stable isotope, so this crystal is radioactive.", "DFT can miss strong correlation in the 5f bands of protactinium, so the real states at the Fermi level may be quite different."], "values": {"formation_energy_eV_per_atom": -0.523, "energy_above_hull_meV_per_atom": 0, "cohesive_energy_eV_per_atom": 6.56, "band_gap_eV": 0.0, "states_at_fermi_level_per_eV_per_atom": 0.47, "unenhanced_sommerfeld_coefficient_mJ_per_K2_per_mol_of_atoms": 1.12, "density_g_per_cm3": 7.88, "volume_Å3_per_atom": 9.39, "magnetic_order": "none", "formation_energy_with_spin_orbit_eV_per_atom": -0.523, "band_gap_with_spin_orbit_eV": 0.0, "states_at_fermi_level_with_spin_orbit_per_eV_per_atom": 0.5, "dimensions_of_bonding": 3, "is_polar": false, "nearest_neighbours_Å": {"B–B": 1.62, "Be–B": 2.02, "Pa–B": 2.78}, "neighbours": {"Pa": "20 B at 2.78 to 2.99 Å, 2 Be at 3.02 Å and 3 Pa (1 at 3.64 and 2 at 3.72 Å)", "Be": "8 B (2 at 2.02, 4 at 2.04 and 2 at 2.07 Å) and 4 Pa at 3.02 Å", "B1": "4 B (1 at 1.63, 1 at 1.74 and 2 at 1.75 Å), 1 Be at 2.02 Å and 4 Pa (2 at 2.78 and 2 at 2.99 Å)", "B2": "4 B (1 at 1.64, 1 at 1.75 and 2 at 1.76 Å), 1 Be at 2.07 Å and 4 Pa (2 at 2.79 and 2 at 2.92 Å)", "B3": "5 B (1 at 1.63, 3 at 1.74 and 1 at 1.75 Å) and 4 Pa (2 at 2.85 and 2 at 2.92 Å)", "B4": "4 B at 1.62 to 1.76 Å, 1 Be at 2.04 Å and 4 Pa (1 at 2.85, 1 at 2.87 and 2 at 2.88 Å)"}, "lowest_mixture_of_other_formulas": [{"formula": "PaB4", "space_group": "P4/mbm", "share_of_atoms": 0.769, "formation_energy_eV_per_atom": -0.643, "structure_is_by_analogy": true}, {"formula": "BeB2", "space_group": "Cmcm", "share_of_atoms": 0.231, "formation_energy_eV_per_atom": -0.107, "structure_is_from": "Alexandria"}], "energy_above_that_mixture_meV_per_atom": -3}, "structure": {"cell": {"a": 5.486, "b": 10.871, "c": 4.094}, "sites": [["Pa", "4g", 0.1972, 0.3654, 0], ["Be", "2b", 0, 0, 0.5], ["B", "4h", 0.0241, 0.1852, 0.5], ["B", "4h", 0.1303, 0.5368, 0.5], ["B", "4h", 0.1602, 0.6971, 0.5], ["B", "8i", 0.1966, 0.111, 0.1982]], "relaxed_in": "r²SCAN", "before_relaxation": {"source": "a calculated one from the Alexandria database", "space_group": "Pbam", "cell": {"a": 5.495, "b": 10.876, "c": 4.098}, "sites": [["Pa", "4g", 0.1946, 0.3645, 0], ["Be", "2b", 0, 0, 0.5], ["B", "4h", 0.0233, 0.185, 0.5], ["B", "4h", 0.13, 0.5368, 0.5], ["B", "4h", 0.161, 0.6974, 0.5], ["B", "8i", 0.1961, 0.1108, 0.1984]]}}, "notes_on_the_results": {"notes": ["The formation energy is relative to tetragonal Pa, hcp Be and α-rhombohedral B.", "The relaxed crystal is itself among the listed phases, one from Alexandria.", "No lower state came from starting with parallel or opposed spins."]}, "run_times": {"relaxation_and_ground_state": ["The learned potential PET-MAD, first guess at the structure, which DFT may not use (26 atoms): 11 s on 4 vCPUs (Intel Xeon).", "r²SCAN single point, 2 runs (26 atoms): 20 s (140 k-points, light settings) and 27 s (48 k-points, spin-polarised) on 4 vCPUs (Intel Xeon).", "r²SCAN single point, 9 runs: from 9 s (26 atoms, 160 k-points, light settings) to 56 s (26 atoms, 140 k-points, spin-polarised, light settings) on 16 vCPUs (Intel Xeon), summing to 4.3 min.", "r²SCAN relaxation (26 atoms, 168 k-points, 6 steps): 27 s on 16 vCPUs (Intel Xeon).", "r²SCAN single point with band energies (26 atoms, 180 k-points, bands at 183 k-points): 20 s on 16 vCPUs (Intel Xeon).", "r²SCAN single point with density of states (26 atoms, 108 k-points, 864-point k-mesh for the density of states): 20 s on 16 vCPUs (Intel Xeon).", "r²SCAN+SOC single point with density of states (26 atoms, 108 k-points, 864-point k-mesh for the density of states): 72 s on 16 vCPUs (Intel Xeon).", "Together these used 1.8 vCPU-hours."]}}